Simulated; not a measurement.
{"formula": "Li10Zn3Ge4O16", "space_group": "P1", "property": "electric field gradients and quadrupole couplings", "method": {"name": "r²SCAN", "program": "dft", "known_error": "In our tests on 74 crystals, 83 quadrupole couplings of various elements lay typically 10% from the measured ones, and within 25% four times in five, though small ones can be far off."}, "notes": ["The gradients are for atoms at rest. Vzz is the tensor's principal value of largest size. A coupling is the size of eQVzz/h, for the isotope's tabulated quadrupole moment Q (Stone, IAEA, INDC(NDS)-0833, 2021). A site's number counts its element's sites in the structure's order.", "The remaining notes are on the crystal's structure and ground state.", "The gap in r²SCAN is typically 20 to 30% too narrow, by our tests."], "caution": "Some of these results are doubtful; see the notes after them.", "values": {"sites": {"Li1": {"Vzz_1e21_V_per_m2": 0.123, "asymmetry": 0.64, "isotope": "7Li", "quadrupole_coupling_size_MHz": 0.119, "highest_NQR_line_MHz": 0.064}, "Li2": {"Vzz_1e21_V_per_m2": -0.11, "asymmetry": 0.96, "isotope": "7Li", "quadrupole_coupling_size_MHz": 0.106, "highest_NQR_line_MHz": 0.061}, "Li3": {"Vzz_1e21_V_per_m2": -0.078, "asymmetry": 0.44, "isotope": "7Li", "quadrupole_coupling_size_MHz": 0.075, "highest_NQR_line_MHz": 0.039}, "Li4": {"Vzz_1e21_V_per_m2": 0.17, "asymmetry": 0.45, "isotope": "7Li", "quadrupole_coupling_size_MHz": 0.164, "highest_NQR_line_MHz": 0.085}, "Li5": {"Vzz_1e21_V_per_m2": -0.196, "asymmetry": 0.97, "isotope": "7Li", "quadrupole_coupling_size_MHz": 0.19, "highest_NQR_line_MHz": 0.109}, "Li6": {"Vzz_1e21_V_per_m2": -0.094, "asymmetry": 0.9, "isotope": "7Li", "quadrupole_coupling_size_MHz": 0.091, "highest_NQR_line_MHz": 0.051}, "Li7": {"Vzz_1e21_V_per_m2": 0.128, "asymmetry": 0.48, "isotope": "7Li", "quadrupole_coupling_size_MHz": 0.124, "highest_NQR_line_MHz": 0.064}, "Li8": {"Vzz_1e21_V_per_m2": -0.136, "asymmetry": 0.85, "isotope": "7Li", "quadrupole_coupling_size_MHz": 0.131, "highest_NQR_line_MHz": 0.073}, "Li9": {"Vzz_1e21_V_per_m2": -0.087, "asymmetry": 0.52, "isotope": "7Li", "quadrupole_coupling_size_MHz": 0.084, "highest_NQR_line_MHz": 0.044}, "Li10": {"Vzz_1e21_V_per_m2": 0.27, "asymmetry": 0.81, "isotope": "7Li", "quadrupole_coupling_size_MHz": 0.26, "highest_NQR_line_MHz": 0.143}, "Zn1": {"Vzz_1e21_V_per_m2": 3.94, "asymmetry": 0.78, "Vzz_axis": "at 69° to its shortest bond (to O)", "isotope": "67Zn", "quadrupole_coupling_size_MHz": 11.6, "highest_NQR_line_MHz": 3.19}, "Zn2": {"Vzz_1e21_V_per_m2": 2.66, "asymmetry": 0.95, "Vzz_axis": "at 74° to its shortest bond (to O)", "isotope": "67Zn", "quadrupole_coupling_size_MHz": 7.86, "highest_NQR_line_MHz": 2.09}, "Zn3": {"Vzz_1e21_V_per_m2": -3.25, "asymmetry": 0.95, "Vzz_axis": "at 14° to its shortest bond (to O)", "isotope": "67Zn", "quadrupole_coupling_size_MHz": 9.58, "highest_NQR_line_MHz": 2.56}, "Ge1": {"Vzz_1e21_V_per_m2": 0.5, "asymmetry": 0.49, "isotope": "73Ge", "quadrupole_coupling_size_MHz": 2.35, "highest_NQR_line_MHz": 0.384}, "Ge2": {"Vzz_1e21_V_per_m2": -2.95, "asymmetry": 0.43, "isotope": "73Ge", "quadrupole_coupling_size_MHz": 14.0, "highest_NQR_line_MHz": 2.3}, "Ge3": {"Vzz_1e21_V_per_m2": -2.28, "asymmetry": 0.4, "isotope": "73Ge", "quadrupole_coupling_size_MHz": 10.8, "highest_NQR_line_MHz": 1.78}, "Ge4": {"Vzz_1e21_V_per_m2": -4.44, "asymmetry": 0.76, "isotope": "73Ge", "quadrupole_coupling_size_MHz": 21.0, "highest_NQR_line_MHz": 3.34}, "O1": {"Vzz_1e21_V_per_m2": 8.69, "asymmetry": 0.42, "isotope": "17O", "quadrupole_coupling_size_MHz": 5.38, "highest_NQR_line_MHz": 1.56}, "O2": {"Vzz_1e21_V_per_m2": 8.27, "asymmetry": 0.6, "isotope": "17O", "quadrupole_coupling_size_MHz": 5.12, "highest_NQR_line_MHz": 1.45}, "O3": {"Vzz_1e21_V_per_m2": 8.21, "asymmetry": 0.61, "isotope": "17O", "quadrupole_coupling_size_MHz": 5.08, "highest_NQR_line_MHz": 1.43}, "O4": {"Vzz_1e21_V_per_m2": 9.08, "asymmetry": 0.15, "isotope": "17O", "quadrupole_coupling_size_MHz": 5.62, "highest_NQR_line_MHz": 1.68}, "O5": {"Vzz_1e21_V_per_m2": 7.89, "asymmetry": 0.59, "isotope": "17O", "quadrupole_coupling_size_MHz": 4.88, "highest_NQR_line_MHz": 1.38}, "O6": {"Vzz_1e21_V_per_m2": 9.03, "asymmetry": 0.45, "isotope": "17O", "quadrupole_coupling_size_MHz": 5.59, "highest_NQR_line_MHz": 1.62}, "O7": {"Vzz_1e21_V_per_m2": 8.3, "asymmetry": 0.65, "isotope": "17O", "quadrupole_coupling_size_MHz": 5.14, "highest_NQR_line_MHz": 1.44}, "O8": {"Vzz_1e21_V_per_m2": 8.25, "asymmetry": 0.61, "isotope": "17O", "quadrupole_coupling_size_MHz": 5.11, "highest_NQR_line_MHz": 1.44}, "O9": {"Vzz_1e21_V_per_m2": 8.44, "asymmetry": 0.64, "isotope": "17O", "quadrupole_coupling_size_MHz": 5.23, "highest_NQR_line_MHz": 1.47}, "O10": {"Vzz_1e21_V_per_m2": 8.34, "asymmetry": 0.66, "isotope": "17O", "quadrupole_coupling_size_MHz": 5.16, "highest_NQR_line_MHz": 1.44}, "O11": {"Vzz_1e21_V_per_m2": 9.22, "asymmetry": 0.07, "isotope": "17O", "quadrupole_coupling_size_MHz": 5.71, "highest_NQR_line_MHz": 1.71}, "O12": {"Vzz_1e21_V_per_m2": 9.2, "asymmetry": 0.4, "isotope": "17O", "quadrupole_coupling_size_MHz": 5.69, "highest_NQR_line_MHz": 1.66}, "O13": {"Vzz_1e21_V_per_m2": 7.37, "asymmetry": 0.63, "isotope": "17O", "quadrupole_coupling_size_MHz": 4.56, "highest_NQR_line_MHz": 1.28}, "O14": {"Vzz_1e21_V_per_m2": 8.43, "asymmetry": 0.09, "isotope": "17O", "quadrupole_coupling_size_MHz": 5.22, "highest_NQR_line_MHz": 1.56}, "O15": {"Vzz_1e21_V_per_m2": 9.55, "asymmetry": 0.05, "isotope": "17O", "quadrupole_coupling_size_MHz": 5.91, "highest_NQR_line_MHz": 1.77}, "O16": {"Vzz_1e21_V_per_m2": 8.44, "asymmetry": 0.61, "isotope": "17O", "quadrupole_coupling_size_MHz": 5.23, "highest_NQR_line_MHz": 1.47}}}, "structure": {"cell": {"a": 5.175, "b": 6.303, "c": 10.817, "alpha": 89.91, "beta": 90.3, "gamma": 89.98}, "sites": [["Li", "1a", 0, 0, 0], ["Li", "1a", -0.0012, 0.2436, 0.7628], ["Li", "1a", 0.1171, 0.4976, 0.5044], ["Li", "1a", 0.1495, 0.2621, 0.2732], ["Li", "1a", 0.4311, 0.9709, 0.1756], ["Li", "1a", 0.4692, 0.5193, 0.1781], ["Li", "1a", 0.4881, 0.7448, 0.415], ["Li", "1a", 0.61, 0.7637, 0.9235], ["Li", "1a", 0.6209, 0.994, 0.6747], ["Li", "1a", 0.7703, 0.1904, 0.1513], ["Zn", "1a", -0.005, 0.5047, 1.0052], ["Zn", "1a", 0.122, 0.0043, 0.506], ["Zn", "1a", 0.619, 0.5011, 0.6723], ["Ge", "1a", 0.1223, 0.7473, 0.7522], ["Ge", "1a", 0.49, 0.2506, 0.9289], ["Ge", "1a", 0.6232, 0.2479, 0.4235], ["Ge", "1a", 0.9588, 0.7605, 0.2547], ["O", "1a", 0.0048, 0.7564, 0.9038], ["O", "1a", 0.0067, 0.5203, 0.6759], ["O", "1a", 0.009, 0.9757, 0.676], ["O", "1a", 0.0612, 0.9954, 0.1788], ["O", "1a", 0.0846, 0.5296, 0.1787], ["O", "1a", 0.0941, 0.75, 0.4043], ["O", "1a", 0.1476, 0.2554, 0.928], ["O", "1a", 0.4635, 0.7457, 0.7552], ["O", "1a", 0.5043, 0.473, 0.5024], ["O", "1a", 0.5084, 0.0228, 0.5034], ["O", "1a", 0.5179, 0.2487, 0.2693], ["O", "1a", 0.605, 0.2459, 0.7769], ["O", "1a", 0.6064, 0.4759, 0.0098], ["O", "1a", 0.6048, 0.0342, 0.0148], ["O", "1a", 0.6235, 0.7527, 0.2546], ["O", "1a", 0.9648, 0.2512, 0.4276]], "relaxed_in": "r²SCAN", "starting_structure": "a calculated one from the Materials Project"}, "ground_state": {"method": "r²SCAN", "program": "dft", "energy_above_hull_meV_per_atom": 14, "magnetic_order": "none"}, "notes_on_the_results": {"notes": ["Where the asymmetry is near 1, Vzz's sign and axis say little.", "The remaining notes are on the crystal's structure and ground state.", "Learned potentials relaxed some other structures of this formula and put them higher, and DFT didn't calculate them, so one may still be lower."]}, "run_times": {"this_property": ["r²SCAN single point with electric field gradients (33 atoms, 108 k-points): 34 s on 16 vCPUs (Intel Xeon)."]}}